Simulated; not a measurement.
{"formula": "KMgF3", "space_group": "Pm-3m", "property": "the elastic constants, and the bulk, shear and Young's moduli", "method": {"name": "small strains, starting from the crystal as relaxed in SCAN", "program": "VASP 6.6.1", "run_in": "SCAN", "as_run": ["VASP strained the relaxed crystal, in SCAN."], "in_general": "The cell is strained slightly along each independent direction, its atoms are relaxed, and the elastic constants are read from the stresses, in the ground state's own method and magnetic order. The moduli are Hill's means for a dense polycrystal at 0 K. They say how a perfect crystal gives at first, and nothing of when it yields or breaks. Our DFT code, VASP or ABINIT gives the forces and stresses, and our own scripts fit the constants to them. Outside our DFT code they also relax the atoms, and they correct VASP's stress for its cutoff."}, "notes": ["VASP strained the relaxed crystal, in SCAN."], "values": {"bulk_modulus_in_GPa": 83, "shear_modulus_in_GPa": 55, "Young's_modulus_in_GPa": 135}, "structure": {"cell": {"a": 3.956}, "sites": [["K", "1a", 0, 0, 0], ["Mg", "1b", 0.5, 0.5, 0.5], ["F", "3c", 0, 0.5, 0.5]], "relaxed_in": "SCAN", "starting_structure": "a measured one from the Crystallography Open Database"}, "notes_on_the_results": {"notes": ["Elastic constants in GPa (atoms relaxed under strains of about 1%): C₁₁ = 163, C₁₂ = 43.6, C₄₄ = 52.0.", "A polycrystal, by Hill's mean: bulk modulus 83.3 GPa, shear modulus 54.9 GPa, Young's modulus 135 GPa, Poisson's ratio 0.23."]}, "run_times": {"this_calculation": ["The learned potential PET-OMat, finite-difference Hessian to precondition DFT's relaxation, 2 runs (5 atoms): 1 s each on 4 vCPUs (AMD EPYC).", "VASP, SCAN relaxation in a fixed cell for the elastic constants, 2 runs (5 atoms, 500 k-points, 1 step): 27 to 41 s each on 16 vCPUs (Intel Xeon).", "Together these used 18 vCPU-minutes."]}}